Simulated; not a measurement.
{"material": "amorphous SiO₂/largely crystalline HfO₂ with an oxide layer of 50% Ce and 50% Li", "family": "dipole layers between amorphous silica and largely crystalline hafnia", "design": {"dopant": "Li", "codopant": "Ce", "share": 50}, "added_cations_1e14_per_cm2": {"Ce": 3.63, "Li": 3.63}, "method": "Learned potentials made this structure. NEP89 quenched the two films, and PET-MAD relaxed them, and then, with every mass set to 25 u, melted the middle of the stack at 5000 K, held it at 3200 K for 4.5 ps, cooled it to 1400 K in 9 ps and then to 100 K, and relaxed it. r²SCAN at 500 eV (PAW, Γ point, dipole correction) then relaxed it for up to 12 steps, towards 0.12 eV/Å. Atoms tagged 0 stayed where the potentials put them, and those tagged 2 moved as one body. The undoped stacks' and crystalline oxides' values were calculated beforehand in the DFT code, with the same PAW files. A threshold shift is the vacuum step of a blank, which is the same stack with a layer of HfO₂, less this stack's.", "check_against_measurements": "This method missed its check: for six elements, differences between mean shifts were 0.32 V off, where 0.25 was allowed and predicting no change gives 0.44. That supports a large change's direction, and not its size. The other quantities are unchecked. No measured shift was compared for Ce. No measured shift was compared for Li.", "limits": "There is no silicon channel, gate metal or fixed charge, and the layer was put at the interface by hand. The potentials have no explicit long-range electrostatics. PET-MAD's energies favour large dipoles more than r²SCAN's do, so it probably exaggerates differences between layers. The slab's free faces can set its gap. The melt's height is fixed by an assumed volume for each oxide, which the added thickness mostly repeats.", "note": "This is one small glass. Its step scatters from glass to glass by 0.6 to 1.2 V, depending on the layer, so only the mean of many is a prediction. A state's shares are as the DFT code divides it among the atoms, and another division would give other shares.", "zero_of_the_shifts": "The blank only adds HfO₂ to HfO₂, which should shift nothing, yet its vacuum step lies 0.26 ± 0.05 V from that of the stack with no layer, for an unknown cause. So the zero of these shifts is unsure by about that much, and those from the blank were mostly more negative than the measured ones.", "threshold_shift_of_all_cells_V": {"mean": -0.729, "standard_error": 0.064, "cells": 121, "mean_from_the_stack_with_no_layer": -0.467}, "r2SCAN": {"vacuum_step_hafnia_less_silica_eV": -1.491, "slab_gap_eV": 1.091, "highest_filled_state_shares": {"O": 0.92, "Si": 0.03, "Hf": 0.01, "Li": 0.02, "Ce": 0.01}, "lowest_empty_state_shares": {"O": 0.03, "Si": 0.0, "Hf": 0.0, "Li": 0.0, "Ce": 0.96}, "threshold_shift_V": 0.261, "largest_force_left_eV_per_angstrom": 0.143, "dopants": {"Ce": {"effective_coordination_number": 4.64, "oxygen_bond_angstrom": 2.198, "share_of_its_oxygens_on_Si": 0.56, "share_of_its_oxygens_on_Hf": 0.39}, "Li": {"effective_coordination_number": 3.02, "oxygen_bond_angstrom": 1.944, "share_of_its_oxygens_on_Si": 0.85, "share_of_its_oxygens_on_Hf": 0.23}}, "Si_O_Si_bridges": 39, "oxygens_on_one_Si": 18, "O_O_bonds": 0}, "structure_from_the_learned_potentials": {"cell_angstrom": [10.5, 10.5, 28.0], "elements": "O Si O O Si Si O O O O O Si O Si O Si O O Si O O O O Si Si O Si O Si O Si O O O Si Si O O Si O O O Si O Si O Si Si Si O O O Si Si O O O Si O O O O O O O Si O O O O O O O O O Hf Hf O O O O O O O O Hf O O O O O O O Hf O O O O O O Hf Hf O O O O Hf O Hf Hf O O O Hf Hf O O O O Hf O O O Hf O Hf O O O Hf Hf Hf O Hf O Hf O Hf Hf Hf Hf O O Hf O O Li Ce O Ce O O Li O O Ce O O O Li Li Ce", "tags": "100000110010011000101101101111001010101110010001001100001110001000001010212211122222122112221212211112211111122111121221112122222222221111221111111111111111111111", "positions_angstrom": [[8.396, 9.406, 9.46], [5.124, 1.172, 6.056], [5.323, 3.706, 8.394], [8.865, 1.651, 5.759], [7.66, 2.62, 6.278], [10.136, 1.412, 6.729], [9.324, 4.852, 12.093], [3.932, 0.288, 10.304], [8.237, 4.099, 6.026], [4.528, 6.225, 8.4], [10.063, 9.8, 11.994], [8.641, 9.618, 7.886], [7.549, 8.554, 5.034], [6.066, 2.588, 13.426], [3.523, 2.638, 11.255], [0.167, 6.698, 8.42], [8.772, 8.165, 7.184], [3.753, 8.69, 8.861], [2.942, 10.01, 9.276], [9.89, 0.076, 7.608], [1.138, 3.167, 9.936], [5.29, 1.364, 12.577], [0.75, 8.021, 7.624], [2.918, 7.54, 14.675], [0.647, 0.082, 11.06], [2.434, 0.303, 7.92], [7.368, 8.625, 10.51], [8.051, 7.467, 11.398], [2.405, 3.705, 10.778], [3.256, 4.599, 9.762], [5.025, 7.752, 8.445], [9.002, 6.321, 5.216], [5.956, 1.861, 10.139], [10.246, 2.674, 7.758], [8.714, 3.364, 11.867], [6.013, 2.256, 8.591], [7.154, 3.306, 12.398], [3.163, 4.462, 6.997], [10.241, 2.554, 9.442], [0.591, 5.271, 15.527], [7.119, 9.78, 11.629], [3.552, 1.296, 5.676], [1.809, 5.321, 6.695], [1.478, 0.94, 12.138], [9.44, 5.14, 6.244], [1.423, 5.681, 8.248], [2.34, 0.419, 6.31], [10.176, 3.934, 15.488], [8.935, 7.883, 5.576], [7.305, 10.165, 7.162], [1.611, 9.649, 10.139], [9.364, 2.01, 12.402], [4.047, 4.688, 8.389], [1.264, 8.144, 6.075], [5.156, 1.198, 7.694], [0.493, 4.634, 5.974], [6.172, 8.012, 9.576], [4.649, 1.496, 11.093], [8.932, 3.242, 10.168], [9.471, 5.82, 7.722], [0.996, 1.225, 5.904], [10.416, 8.448, 5.171], [2.12, 6.856, 13.366], [2.024, 6.709, 5.828], [6.22, 2.295, 5.566], [6.49, 9.203, 6.113], [7.465, 2.416, 7.882], [5.609, 8.139, 6.969], [10.346, 6.838, 9.981], [2.268, 9.375, 5.788], [10.261, 1.016, 10.006], [5.518, 10.246, 5.379], [4.391, 5.066, 22.916], [2.535, 3.558, 16.062], [6.875, 10.315, 21.148], [8.35, 3.315, 22.535], [9.37, 6.598, 18.871], [5.631, 8.585, 19.375], [9.81, 7.452, 13.722], [1.625, 3.312, 21.149], [4.393, 8.564, 22.912], [6.872, 3.316, 21.152], [9.598, 3.324, 20.948], [4.393, 1.565, 22.912], [8.021, 6.793, 16.09], [5.76, 5.066, 21.442], [4.351, 10.317, 20.955], [5.243, 5.102, 19.306], [8.816, 9.697, 17.053], [1.626, 6.812, 21.151], [1.951, 1.56, 22.962], [9.645, 1.567, 22.901], [3.439, 6.09, 15.356], [0.512, 5.062, 21.434], [1.748, 8.114, 15.689], [7.205, 8.566, 22.963], [1.95, 5.06, 22.964], [0.241, 1.651, 19.293], [8.064, 7.998, 18.738], [0.951, 10.386, 17.581], [1.842, 1.768, 17.055], [0.515, 8.561, 21.432], [4.347, 6.817, 20.957], [0.335, 3.144, 14.265], [4.065, 8.546, 14.369], [5.612, 1.63, 19.392], [7.736, 0.693, 16.028], [8.518, 1.616, 17.883], [7.136, 8.36, 17.014], [0.516, 1.561, 21.431], [7.206, 1.564, 22.962], [0.127, 3.27, 17.028], [8.293, 4.882, 18.41], [9.764, 10.375, 18.688], [4.498, 3.226, 18.749], [1.951, 8.563, 22.963], [3.598, 1.289, 17.828], [6.874, 6.815, 21.153], [1.628, 10.312, 21.146], [1.564, 5.026, 17.456], [7.055, 9.384, 15.063], [9.21, 0.336, 14.634], [9.644, 5.067, 22.908], [9.429, 3.212, 18.783], [9.646, 8.563, 22.903], [8.351, 6.813, 22.536], [4.346, 3.32, 20.957], [9.598, 6.816, 20.947], [7.204, 5.065, 22.966], [3.096, 3.311, 22.541], [8.352, 10.313, 22.533], [5.763, 1.564, 21.441], [9.601, 10.316, 20.947], [3.098, 10.311, 22.539], [0.236, 8.578, 19.298], [0.296, 1.217, 13.747], [5.612, 3.562, 17.118], [4.506, 6.977, 18.812], [3.097, 6.811, 22.541], [5.764, 8.565, 21.44], [4.805, 10.38, 18.69], [5.659, 6.935, 17.192], [0.298, 4.898, 19.228], [1.605, 8.412, 17.634], [6.172, 10.286, 17.239], [2.669, 6.517, 18.16], [8.535, 0.614, 11.091], [2.894, 4.42, 14.207], [3.399, 8.916, 18.305], [6.84, 5.027, 16.437], [1.629, 1.07, 15.26], [2.564, 3.595, 18.488], [10.322, 7.014, 15.535], [1.891, 4.534, 12.058], [8.588, 3.955, 15.549], [8.398, 8.948, 13.345], [4.995, 3.72, 13.898], [6.716, 1.818, 14.702], [0.212, 6.813, 17.448], [8.583, 5.893, 10.466], [5.219, 9.843, 14.315], [0.359, 6.448, 12.174]]}, "structure_after_r2SCAN": {"cell_angstrom": [10.5, 10.5, 28.0], "elements": "O Si O O Si Si O O O O O Si O Si O Si O O Si O O O O Si Si O Si O Si O Si O O O Si Si O O Si O O O Si O Si O Si Si Si O O O Si Si O O O Si O O O O O O O Si O O O O O O O O O Hf Hf O O O O O O O O Hf O O O O O O O Hf O O O O O O Hf Hf O O O O Hf O Hf Hf O O O Hf Hf O O O O Hf O O O Hf O Hf O O O Hf Hf Hf O Hf O Hf O Hf Hf Hf Hf O O Hf O O Li Ce O Ce O O Li O O Ce O O O Li Li Ce", "tags": "100000110010011000101101101111001010101110010001001100001110001000001010212211122222122112221212211112211111122111121221112122222222221111221111111111111111111111", "positions_angstrom": [[8.38, 9.428, 9.462], [5.124, 1.172, 6.056], [5.323, 3.706, 8.394], [8.865, 1.651, 5.759], [7.66, 2.62, 6.278], [10.136, 1.412, 6.729], [9.276, 4.868, 12.023], [3.88, 0.309, 10.292], [8.237, 4.099, 6.026], [4.528, 6.225, 8.4], [10.064, 9.796, 11.928], [8.641, 9.618, 7.886], [7.549, 8.554, 5.034], [6.099, 2.624, 13.284], [3.517, 2.671, 11.274], [0.167, 6.698, 8.42], [8.772, 8.165, 7.184], [3.753, 8.69, 8.861], [2.925, 9.995, 9.26], [9.89, 0.076, 7.608], [1.166, 3.123, 9.887], [5.273, 1.345, 12.547], [0.75, 8.021, 7.624], [3.08, 7.704, 14.29], [0.635, 0.073, 10.987], [2.434, 0.303, 7.92], [7.349, 8.636, 10.504], [8.056, 7.491, 11.38], [2.386, 3.708, 10.742], [3.257, 4.608, 9.757], [5.025, 7.752, 8.445], [9.002, 6.321, 5.216], [5.933, 1.845, 10.131], [10.246, 2.674, 7.758], [8.695, 3.38, 11.749], [6.013, 2.256, 8.591], [7.117, 3.322, 12.197], [3.163, 4.462, 6.997], [10.249, 2.548, 9.41], [0.714, 5.41, 15.251], [7.065, 9.798, 11.614], [3.552, 1.296, 5.676], [1.809, 5.321, 6.695], [1.482, 0.977, 12.016], [9.44, 5.14, 6.244], [1.423, 5.681, 8.248], [2.34, 0.419, 6.31], [10.232, 4.119, 15.276], [8.935, 7.883, 5.576], [7.305, 10.165, 7.162], [1.587, 9.611, 10.095], [9.33, 2.019, 12.282], [4.047, 4.688, 8.389], [1.264, 8.144, 6.075], [5.156, 1.198, 7.694], [0.493, 4.634, 5.974], [6.167, 8.01, 9.572], [4.614, 1.503, 11.064], [8.947, 3.285, 10.076], [9.471, 5.82, 7.722], [0.996, 1.225, 5.904], [10.416, 8.448, 5.171], [2.141, 7.02, 13.083], [2.024, 6.709, 5.828], [6.22, 2.295, 5.566], [6.49, 9.203, 6.113], [7.465, 2.416, 7.882], [5.609, 8.139, 6.969], [10.314, 6.854, 9.964], [2.268, 9.375, 5.788], [10.241, 1.009, 9.951], [5.518, 10.246, 5.379], [4.619, 5.201, 22.628], [2.628, 3.702, 15.88], [7.104, 10.45, 20.86], [8.579, 3.451, 22.247], [9.541, 6.82, 18.534], [5.931, 8.716, 19.016], [9.743, 7.436, 13.701], [1.854, 3.447, 20.861], [4.622, 8.699, 22.624], [7.101, 3.452, 20.864], [9.826, 3.459, 20.66], [4.622, 1.7, 22.625], [8.409, 6.973, 16.741], [5.989, 5.201, 21.155], [4.579, 10.452, 20.668], [5.481, 5.234, 18.942], [8.946, 9.843, 16.814], [1.854, 6.947, 20.864], [2.179, 1.695, 22.675], [9.874, 1.703, 22.613], [3.606, 6.271, 14.981], [0.74, 5.198, 21.146], [2.048, 8.354, 15.392], [7.433, 8.702, 22.676], [2.178, 5.195, 22.676], [0.455, 1.767, 18.979], [8.529, 8.572, 18.839], [1.1, 10.46, 17.318], [1.876, 1.908, 16.941], [0.744, 8.696, 21.144], [4.575, 6.953, 20.669], [0.263, 3.252, 14.061], [4.204, 8.663, 13.788], [5.773, 1.787, 19.124], [7.83, 0.83, 15.882], [8.64, 1.795, 17.638], [7.281, 8.632, 17.213], [0.744, 1.697, 21.143], [7.434, 1.7, 22.674], [0.215, 3.444, 16.785], [8.41, 4.98, 18.412], [9.918, 10.366, 18.469], [4.609, 3.342, 18.478], [2.179, 8.699, 22.675], [3.683, 1.421, 17.644], [7.103, 6.95, 20.865], [1.856, 10.448, 20.858], [1.708, 5.168, 17.196], [7.153, 9.411, 15.016], [9.268, 0.414, 14.486], [9.872, 5.203, 22.62], [9.593, 3.327, 18.559], [9.874, 8.699, 22.616], [8.58, 6.949, 22.248], [4.574, 3.456, 20.67], [9.827, 6.952, 20.659], [7.432, 5.2, 22.678], [3.324, 3.446, 22.254], [8.58, 10.449, 22.245], [5.991, 1.7, 21.153], [9.83, 10.451, 20.659], [3.326, 10.447, 22.251], [0.567, 8.684, 19.044], [0.325, 1.317, 13.62], [5.69, 3.63, 16.832], [4.662, 7.117, 18.537], [3.326, 6.946, 22.254], [5.992, 8.701, 21.153], [4.902, 10.56, 18.486], [5.821, 7.137, 16.92], [0.446, 5.102, 18.933], [1.849, 8.555, 17.336], [6.311, 10.506, 17.099], [2.922, 6.612, 17.783], [8.526, 0.594, 11.012], [3.022, 4.509, 14.01], [3.588, 9.006, 18.182], [6.99, 5.191, 16.622], [1.653, 1.289, 15.115], [2.675, 3.732, 18.28], [10.366, 7.101, 15.419], [1.827, 4.568, 11.977], [8.656, 4.317, 15.427], [8.404, 9.031, 13.314], [5.018, 3.74, 13.709], [6.825, 1.914, 14.529], [0.485, 6.992, 17.186], [8.549, 5.942, 10.429], [5.294, 10.026, 13.664], [0.308, 6.47, 12.145]]}, "run_times": ["melt and quench of 2 cells with the learned potential PET-MAD, 64 runs (162 atoms): 2,129 to 5,358 s each on 4 vCPUs (AMD EPYC, Intel Xeon).", "r²SCAN relaxation, 128 runs (162 atoms): 332 to 5,263 s each on 16 vCPUs (AMD EPYC, Intel Xeon).", "HSE06 single point, 4 runs (162 atoms): 456 to 1,578 s each on 16 vCPUs (AMD EPYC, Intel Xeon)."]}